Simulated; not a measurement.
{"subject": "Diffusion of Sb in place of Si, with one Si vacancy, along the coincidence interface of Si-terminated NiSi2(111) with O-terminated α-quartz SiO2(0001)", "series": ["Vacancies, alone or with a guest, diffusing along the coincidence interface of Si-terminated NiSi2(111) with O-terminated α-quartz SiO2(0001), in which the moving element changes", "Diffusion of Sb in place of Si, with one Si vacancy, along interfaces of NiSi2 (fluorite), in which the liner or cap changes"], "method": "Plane-wave PAW r²SCAN, at a cutoff of 540 eV, with no spin–orbit coupling, zero-point energy, tunnelling or entropy. The periodic cell has 179 sites and one defect, 10.1 Å from its images. Its size is fixed, as are the atoms at its second interface, 16.6 Å away through the NiSi2 and 10.9 Å on the other side. The perfect crystal's cell has 96 sites, and meshes that are about as dense. A learned potential proposed the defect's forms and the hops between them, some of several atoms at once, from 4.5 Å into the NiSi2, where heights are negative, to 1.0 Å beyond the interface. Any Si site of the SiO2 in that zone counted as the wire's do. The guest wasn't tried on the other sites of the SiO2 or inside that, where it may lie lower. An optimiser of ours then relaxed on r²SCAN's forces the forms that might be lowest, and the forms and saddles of the lowest routes, aiming at 0.03 eV/Å, on 4 k-points and with a Gaussian smearing of 0.25 eV. Those runs had no spin. It passed by those of the host's hops that the potential, corrected by the case's DFT results, put about 0.3 eV or more under their route's top. For some lesser hop it found only a path that stays under the route's top, and no saddle. Hops in which atoms pass from site to site in a ring round the cell, or that take an antisite about half its width from the rest of the defect, were left out. Each relaxed hop was traced from end to end, in steps that move no atom by more than about 1 Å, so a short one may have no points but its ends and its top. No frequencies were calculated. Each energy is a single point on 24 k-points, with a search for lower electronic states, extrapolated from a smearing of 0.15 eV. There the program solves a few k-points and interpolates to the rest, and the search's trials take a coarser mesh. The other methods are such single points on r²SCAN's deciding structures, on 24 k-points, scaled to their own volume of NiSi2: PBEsol (510 eV, lengths × 1.0007) and RPBE (510 eV, lengths × 1.0174). Lengths, charges and moments are r²SCAN's. A route is a chain of hops that carries Sb on without end, at least partly along the named direction, and its migration barrier is its highest point over that defect's lowest form. A guest and its vacancy or extra atom travel together, within about half the cell's width, so routes on which they part are left out. Of the host's atoms only Si was sent from site to site, so forms and routes with antisites weren't sought, though any that turned up count. They could raise or lower the barrier. Each migration barrier counts from the lowest state in its own cell, so where the interface binds the mover it can have a higher one than the crystal and still carry more.", "known_errors": "In random cases without a gap, a second search, twice as hard and on another potential, changed the easiest direction's value by 0.03 eV on average (2% of the mean value), and by over 0.1 eV in 4 of 32, and the other direction's by 0.02 eV on average (1% of the mean value), and by over 0.1 eV in 3 of 32. In tests, mostly of metals' grain boundaries, a new search in a cell of about twice the area changed the easiest direction's value by 0.15 eV on average (8% of the mean value), and by over 0.1 eV in 7 of 12, and the other direction's by 0.13 eV on average (6% of the mean value), and by over 0.1 eV in 3 of 11. One ordered boundary or interface at 0 K isn't a real one, which is more disordered and has many routes. ", "lab_check": "This sort missed its lab check, of activation energies along wires' interfaces. Differences between liners or caps were off by 0.39 eV, or 128% of their measured size. Real liners and caps are often amorphous, and ours are crystals.", "clean_interface": {"method": "r²SCAN", "surface_cells_of_wire_and_partner": [7, 4], "angle_between_their_shortest_lattice_vectors_deg": 19.1, "wire_strain_percent": 0, "partner_principal_strains_percent": [2.4, 2.4], "wire_thickness_A": 16.6, "partner_thickness_A": 10.9, "wire_atoms_in_a_full_layer": 21, "wire_atoms_added_at_the_interface": 6, "wires_outer_layers": [{"atoms": 27, "spacing_from_the_partners_first_layer_A": 3.17}], "pairs_across_the_interface": {"Ni-O": {"shortest_A": 3.16}, "Ni-Si": {"shortest_A": 3.82}, "Si-O": {"shortest_A": 1.61, "within_2.12_A": {"pairs_per_nm2": 9.1, "mean_A": 1.64}}, "Si-Si": {"shortest_A": 3.04}}, "a_layer_of_the_wire": "It has 3 planes, over which its values are means. The outermost plane is 1.77 Å from the partner's first layer.", "work_of_separation_J_m2": 5.64, "parted_face": "The faces keep the interface's own arrangement or number of atoms, so they aren't both perfect.", "work_of_adhesion_against_a_perfect_face_J_m2": 4.92, "work_of_parting_one_layer_within_the_wire_J_m2": 2.64, "bonds_that_the_partners_bare_face_formed_A": {"O-O": [1.61, 1.61, 1.61, 1.62]}, "partner": "Every layer of it has distorted, by 0.22 to 0.83 Å.", "found_by": "learned potentials' searches over translations and the number of the wire's formula units, with the lowest forms relaxed in r²SCAN. The orientation and termination were chosen, and the interface was kept sharp.", "antisites": "The clean interface already has Ni on a site of the crystal's Si (4.9 Å from the plane). Sites here are named by their atoms in the clean cell. So a guest or vacancy in such an atom's place is really on the other sublattice, and its binding includes that antisite's removal, while the other element in its place restores the crystal's order."}, "doubts": ["Some of these results are doubtful; see the notes after them."], "in_the_perfect_crystal": [{"defect": "Sb in place of Si, with one Si vacancy", "searched": {"PET-MAD": {"starts": 101, "forms": 7, "paths": 9}, "r²SCAN": {"forms": 2, "paths": 2}}, "forms": [{"form": "A", "Sb": {"neighbours_A": {"Ni": [2.42, 2.42, 2.53, 2.53], "Si": [2.8, 2.8, 2.8, 2.8, 3.0]}, "next_atom_beyond_those_A": 3.59, "Voronoi_volume_A3": 17.7, "from_the_nearest_Si_site_A": 0.26, "Bader_charge_e": 0.33}, "emptiest_Si_site_before_it_was_emptied": {"neighbours_A": {"Ni": [2.33, 2.33, 2.33, 2.33], "Si": [2.69, 2.69, 2.69, 2.69, 2.69, 2.69]}, "next_atom_beyond_those_A": 3.81, "Voronoi_volume_A3": 14.0}, "nearest_atom_to_that_site_now_A": 2.41, "Sb_to_that_A": 2.43, "over_the_lowest_form_eV": {"r²SCAN": 0.0}}, {"form": "B", "Sb": {"neighbours_A": {"Ni": [2.42, 2.46, 2.46, 2.47], "Si": [2.79, 2.79, 2.79, 2.8, 2.8, 2.8]}, "next_atom_beyond_those_A": 3.82, "Voronoi_volume_A3": 15.9, "from_the_nearest_Si_site_A": 0.02, "Bader_charge_e": 0.3}, "emptiest_Si_site_before_it_was_emptied": {"neighbours_A": {"Ni": [2.33, 2.33, 2.33, 2.33], "Si": [2.69, 2.69, 2.69, 2.69, 2.69, 2.69]}, "next_atom_beyond_those_A": 3.81, "Voronoi_volume_A3": 14.0}, "nearest_atom_to_that_site_now_A": 2.41, "Sb_to_that_A": 3.79, "over_the_lowest_form_eV": {"r²SCAN": 0.73}}], "main_hops": [{"hop": 1, "between_forms": ["A", "A"], "atoms_that_move_A": [["Sb", 2.17]], "Sb_at_the_top": {"neighbours_A": {"Ni": [2.33, 2.33]}, "next_atom_beyond_those_A": 2.91, "Voronoi_volume_A3": 18.9, "Bader_charge_e": 0.47}, "top_over_its_two_ends_eV": {"r²SCAN": [1.2, 1.2]}, "top_over_the_lowest_form_eV": {"r²SCAN": 1.2}}, {"hop": 2, "between_forms": ["A", "B"], "atoms_that_move_A": [["Si", 2.52]], "Si_at_the_top": {"neighbours_A": {"Ni": [2.15, 2.17]}, "next_atom_beyond_those_A": 2.7, "Voronoi_volume_A3": 17.3, "Bader_charge_e": 0.57}, "top_over_its_two_ends_eV": {"r²SCAN": [1.58, 0.85]}, "top_over_the_lowest_form_eV": {"r²SCAN": 1.58}}], "lowest_route_in_any_direction": {"hops_in_a_repeat": 6, "repeat_A": 3.8, "highest_hop": 2, "migration_barrier_eV": {"r²SCAN": 1.58, "PBEsol": 1.43, "RPBE": 1.36}}}], "at_the_interface": [{"defect": "Sb in place of Si, with one Si vacancy", "searched": {"PET-MAD": {"starts": 724, "forms": 390, "paths": 312}, "r²SCAN": {"forms": 45, "paths": 19, "further_tops_looked_at": 16}}, "forms": [{"form": "A", "Sb": {"height_A": -1.47, "neighbours_A": {"Ni": [2.56, 2.56, 2.59]}, "next_atom_beyond_those_A": 2.94, "Voronoi_volume_A3": 24.8, "from_the_nearest_Si_site_A": 0.62, "Bader_charge_e": 0.27}, "emptiest_Si_site_before_it_was_emptied": {"height_A": -2.08, "neighbours_A": {"Ni": [2.25, 2.3, 2.32, 2.36], "Si": [2.59, 2.66, 2.71, 2.81]}, "next_atom_beyond_those_A": 3.28, "Voronoi_volume_A3": 15.9}, "nearest_atom_to_that_site_now_A": 2.27, "Sb_to_that_A": 4.09, "over_the_lowest_form_eV": {"r²SCAN": 0.0}}, {"form": "B", "Sb": {"height_A": -1.72, "neighbours_A": {"Ni": [2.47, 2.5, 2.66], "Si": [2.58, 2.85, 2.96, 3.04]}, "next_atom_beyond_those_A": 3.24, "Voronoi_volume_A3": 20.4, "from_the_nearest_Si_site_A": 0.53, "Bader_charge_e": 0.24}, "emptiest_Si_site_before_it_was_emptied": {"height_A": -2.08, "neighbours_A": {"Ni": [2.25, 2.3, 2.32, 2.36], "Si": [2.59, 2.66, 2.71, 2.81]}, "next_atom_beyond_those_A": 3.28, "Voronoi_volume_A3": 15.9}, "nearest_atom_to_that_site_now_A": 2.27, "Sb_to_that_A": 3.69, "over_the_lowest_form_eV": {"r²SCAN": 0.85}}, {"form": "C", "Sb": {"height_A": -1.55, "neighbours_A": {"Ni": [2.48, 2.5, 2.52, 2.74], "Si": [2.77, 2.87, 3.07], "O": [3.05]}, "next_atom_beyond_those_A": 3.12, "Voronoi_volume_A3": 19.6, "from_the_nearest_Si_site_A": 0.63, "Bader_charge_e": 0.33}, "emptiest_Si_site_before_it_was_emptied": {"height_A": -2.2, "neighbours_A": {"Ni": [2.31, 2.32, 2.35], "Si": [2.38, 2.62, 2.65, 2.66]}, "next_atom_beyond_those_A": 3.49, "Voronoi_volume_A3": 17.2}, "nearest_atom_to_that_site_now_A": 2.3, "Sb_to_that_A": 3.55, "over_the_lowest_form_eV": {"r²SCAN": 1.27}}, {"form": "D", "Sb": {"height_A": -1.85, "neighbours_A": {"Ni": [2.41, 2.43, 2.58, 2.76], "Si": [2.99, 3.01, 3.01]}, "next_atom_beyond_those_A": 3.14, "Voronoi_volume_A3": 19.8, "from_the_nearest_Si_site_A": 0.46, "Bader_charge_e": 0.33}, "emptiest_Si_site_before_it_was_emptied": {"height_A": -3.59, "neighbours_A": {"Ni": [2.29, 2.31, 2.35, 2.36], "Si": [2.55, 2.59, 2.65, 2.66, 2.72, 2.78]}, "next_atom_beyond_those_A": 3.74, "Voronoi_volume_A3": 13.6}, "nearest_atom_to_that_site_now_A": 2.39, "Sb_to_that_A": 2.43, "over_the_lowest_form_eV": {"r²SCAN": 1.3}}, {"form": "E", "Sb": {"height_A": -1.72, "neighbours_A": {"Ni": [2.47, 2.5, 2.5, 2.58], "Si": [2.77, 2.85, 2.93], "O": [3.17, 3.19]}, "next_atom_beyond_those_A": 3.56, "Voronoi_volume_A3": 19.3, "from_the_nearest_Si_site_A": 0.4, "Bader_charge_e": 0.25}, "emptiest_Si_site_before_it_was_emptied": {"height_A": -3.72, "neighbours_A": {"Ni": [2.33, 2.35, 2.35, 2.38, 2.43, 2.47], "Si": [2.71, 2.72, 2.72, 2.79, 2.9]}, "next_atom_beyond_those_A": 3.49, "Voronoi_volume_A3": 13.1}, "nearest_atom_to_that_site_now_A": 2.28, "Sb_to_that_A": 3.05, "over_the_lowest_form_eV": {"r²SCAN": 1.7}}], "main_hops": [{"hop": 1, "between_forms": ["one that isn't listed", "one that isn't listed"], "atoms_that_move_A": [["Si", 3.4]], "Si_at_the_top": {"height_A": -3.64, "neighbours_A": {"Ni": [2.2, 2.24, 2.33]}, "next_atom_beyond_those_A": 2.58, "Voronoi_volume_A3": 15.3, "Bader_charge_e": 0.4}, "top_over_the_lowest_form_eV": {"r²SCAN": 2.61}}, {"hop": 2, "between_forms": ["one that isn't listed", "one that isn't listed"], "atoms_that_move_A": [["Si", 2.78]], "Si_at_the_top": {"height_A": -3.25, "neighbours_A": {"Ni": [2.11, 2.12, 2.31]}, "next_atom_beyond_those_A": 2.72, "Voronoi_volume_A3": 15.6, "Bader_charge_e": 0.7}, "top_over_the_lowest_form_eV": {"r²SCAN": 2.61}}, {"hop": 3, "between_forms": ["B", "C"], "atoms_that_move_A": [["Sb", 3.45]], "Sb_at_the_top": {"height_A": -1.39, "neighbours_A": {"Ni": [2.36, 2.86], "Si": [2.56, 2.71, 2.82, 3.03], "O": [2.84, 2.97]}, "next_atom_beyond_those_A": 3.15, "Voronoi_volume_A3": 21.0, "Bader_charge_e": 0.28}, "top_over_its_two_ends_eV": {"r²SCAN": [1.77, 1.35]}, "top_over_the_lowest_form_eV": {"r²SCAN": 2.62}}, {"hop": 4, "between_forms": ["D", "E"], "atoms_that_move_A": [["Si", 2.74], ["Si", 2.66]], "Si_at_the_top": {"height_A": -4.46, "neighbours_A": {"Ni": [2.12, 2.15]}, "next_atom_beyond_those_A": 2.61, "Voronoi_volume_A3": 16.8, "Bader_charge_e": 0.69}, "top_over_its_two_ends_eV": {"r²SCAN": [1.39, 0.99]}, "top_over_the_lowest_form_eV": {"r²SCAN": 2.69}}], "lowest_route_along_[-101]": {"hops_in_a_repeat": 16, "repeat_A": {"[-101]": 1.9, "[1-21]": 9.89}, "highest_hop": 4, "migration_barrier_eV": {"r²SCAN": 2.69, "PBEsol": 2.4, "RPBE": 2.31}}, "lowest_route_along_[1-21]": {"hops_in_a_repeat": 16, "repeat_A": {"[-101]": 1.9, "[1-21]": 9.89}, "highest_hop": 4, "migration_barrier_eV": {"r²SCAN": 2.69, "PBEsol": 2.4, "RPBE": 2.31}}}], "result": {"in the perfect crystal": {"migration_barrier_eV": {"r²SCAN": 1.58, "PBEsol": 1.43, "RPBE": 1.36}}, "along [-101]": {"migration_barrier_eV": {"r²SCAN": 2.69, "PBEsol": 2.4, "RPBE": 2.31}}, "along [1-21]": {"migration_barrier_eV": {"r²SCAN": 2.69, "PBEsol": 2.4, "RPBE": 2.31}}, "segregation_energy_eV_negative_if_bound": {"r²SCAN": -1.14, "PBEsol": -1.18, "RPBE": -1.19}, "easiest_top_over_the_lowest_state_in_the_perfect_crystal_eV": {"r²SCAN": 1.55, "PBEsol": 1.22, "RPBE": 1.12}, "easiest_direction_less_the_perfect_crystal_eV": {"r²SCAN": 1.11, "PBEsol": 0.97, "RPBE": 0.95}, "agreement": "The methods agree on the sign. In r²SCAN, PBEsol and RPBE the migration barrier is higher along the interface. They span 0.16 eV, or 14% of the largest.", "with_the_segregation_energy_counted": {"about": "That difference plus the segregation energy is the change in the activation energy of the flux that this defect carries, while it's dilute and in equilibrium with the perfect crystal. A strongly bound one soon fills its sites, and then gains less. Another defect may carry more.", "easiest_direction_less_the_perfect_crystal_eV": {"r²SCAN": -0.03, "PBEsol": -0.21, "RPBE": -0.24}, "agreement": "In PBEsol and RPBE that flux has a lower activation energy along the interface. In r²SCAN the difference is within 0.05 eV of zero. They span 0.21 eV, or 88% of the largest."}, "log10_rates": {"about": "The common logarithm of (kT/h) exp(−E/kT), per second, with that migration barrier as E. The prefactor is assumed, and entropies and correlation are left out, so it may be off by a few powers of ten. It's for a defect that is already there.", "at_100_C": {"easiest direction": {"r²SCAN": -23.4, "PBEsol": -19.5, "RPBE": -18.3, "spread": 5.1}, "perfect crystal": {"r²SCAN": -8.4, "PBEsol": -6.4, "RPBE": -5.5, "spread": 2.9}}, "at_400_C": {"easiest direction": {"r²SCAN": -7.0, "PBEsol": -4.8, "RPBE": -4.1, "spread": 2.9}, "perfect crystal": {"r²SCAN": 1.3, "PBEsol": 2.4, "RPBE": 3.0, "spread": 1.7}}}}, "structures": {"of": "Sb in place of Si, with one Si vacancy, at the interface, relaxed in r²SCAN", "cell_A": [[9.52, 3.2978, 0.0], [-7.616, 6.5957, 0.0], [-0.1953, -0.3357, 27.5296]], "interface_at_z_A": 13.76, "symbols": "Ni Ni Ni Ni Ni Ni Ni O O O O O O O O Si Si Si Si Si Si Si Si Si Si Si Si Si Si Si Si Si Si Ni Ni Ni Ni Ni Ni Ni Ni Ni Ni Ni Ni Ni Ni Ni Ni Ni Ni Ni Ni Ni Ni Ni Ni Ni Ni Ni Ni O O O O O O O O O O O O O O O O O O O O O O O O O O O O O O O O O O O O O O O O Ni Ni Si Si Si Si Si Si Si Si Si Si Si Si Si Si Si Si Si Si Si Si Si Si Si Si Si Si Si Si Si Si Si Si Si Si Si Si Si Si Si Si Si Si Si Si Si Si Si Si Si Si Si Si Si Si Si Si Si Si Si Si Si Si Si Si Si Si Si Si Si Si Si Si Si Si Sb", "lowest_form_A": [[-1.74, 1.22, 26.25], [-3.65, 4.5, 26.31], [2.08, 1.29, 26.14], [0.28, 4.61, 26.12], [-1.82, 7.69, 25.91], [4.02, 4.52, 26.15], [2.06, 7.89, 26.2], [3.27, 1.29, 23.21], [-1.68, 4.64, 23.58], [7.64, 2.52, 23.68], [2.84, 5.8, 23.77], [3.87, 3.5, 24.17], [0.03, 6.48, 23.38], [-0.31, 2.35, 23.74], [-5.04, 5.41, 23.82], [0.15, 2.38, 25.32], [-0.93, 5.78, 24.53], [3.78, 1.88, 24.68], [2.15, 5.79, 25.29], [0.15, 8.96, 25.32], [5.96, 5.67, 25.54], [-5.51, 5.62, 25.4], [-1.65, 3.48, 26.82], [-3.66, 6.7, 26.82], [2.12, 3.44, 26.84], [0.16, 6.78, 26.8], [5.87, 3.31, 26.74], [3.95, 6.72, 26.77], [0.19, 0.18, 26.76], [-4.75, 6.44, 22.61], [-1.24, 3.28, 22.79], [-0.02, 7.9, 22.6], [3.39, 4.51, 22.95], [0.42, 0.49, 1.7], [-1.45, 3.77, 1.72], [-3.4, 7.09, 1.71], [2.32, 3.77, 1.73], [0.39, 7.08, 1.68], [6.12, 3.73, 1.64], [4.23, 7.03, 1.63], [-5.28, 5.94, 4.74], [0.44, 2.67, 4.8], [-1.48, 5.98, 4.77], [4.25, 2.66, 4.78], [2.32, 5.98, 4.75], [0.41, 9.28, 4.74], [6.13, 5.97, 4.74], [-3.28, 4.91, 7.82], [2.34, 1.51, 7.81], [0.48, 4.89, 7.84], [-1.44, 8.16, 7.88], [4.24, 4.77, 7.75], [2.26, 8.22, 7.76], [-1.48, 1.6, 7.82], [-1.53, 3.75, 10.8], [-3.3, 7.01, 10.9], [2.33, 3.75, 10.79], [0.51, 7.2, 10.89], [6.08, 3.83, 10.81], [4.2, 7.01, 11.43], [0.47, 0.5, 10.82], [4.64, 1.96, 14.61], [0.56, 5.11, 14.6], [-0.19, 0.06, 14.59], [5.21, 6.55, 14.74], [2.33, 3.08, 14.68], [-1.82, 6.15, 14.82], [6.81, 4.24, 14.85], [2.77, 7.43, 14.46], [-3.96, 6.6, 16.14], [0.24, 3.06, 16.27], [0.75, 8.05, 16.05], [4.91, 4.66, 16.52], [2.24, 4.84, 16.6], [-1.75, 7.87, 16.83], [-2.42, 3.01, 16.46], [-6.39, 5.73, 16.58], [2.4, 0.79, 18.27], [-0.92, 4.66, 17.93], [7.42, 3.01, 18.03], [3.72, 5.85, 18.52], [3.54, 3.21, 18.2], [0.22, 7.03, 18.37], [-1.03, 2.08, 18.45], [-4.47, 4.85, 18.12], [4.25, 1.5, 20.03], [0.9, 5.03, 19.87], [-0.46, 0.17, 20.07], [-4.14, 3.43, 20.34], [1.75, 2.54, 20.02], [-1.6, 6.06, 19.98], [6.6, 4.42, 20.11], [3.09, 8.0, 19.84], [-3.47, 6.08, 21.69], [-0.36, 3.47, 21.44], [1.29, 8.03, 21.68], [4.62, 4.76, 21.93], [2.14, 4.0, 22.09], [-1.42, 7.95, 21.77], [-2.6, 2.55, 22.33], [-6.12, 6.47, 21.74], [4.25, 4.69, 12.44], [4.22, 7.09, 8.84], [2.31, 1.59, 0.86], [0.44, 4.88, 0.85], [-1.53, 8.13, 0.72], [4.21, 4.82, 0.84], [2.3, 8.18, 0.9], [-1.49, 1.58, 0.93], [-3.36, 4.9, 0.96], [0.43, 2.67, 2.45], [-1.49, 5.98, 2.44], [4.22, 2.67, 2.44], [2.31, 5.98, 2.41], [0.41, 9.27, 2.41], [6.14, 5.95, 2.4], [-5.3, 5.96, 2.4], [-3.38, 7.07, 4.0], [2.34, 3.77, 4.02], [0.42, 7.08, 3.98], [6.12, 3.77, 3.96], [4.23, 7.06, 3.96], [0.42, 0.48, 4.01], [-1.47, 3.78, 4.02], [2.34, 1.53, 5.53], [0.45, 4.89, 5.55], [-1.47, 8.17, 5.56], [4.23, 4.88, 5.5], [2.32, 8.18, 5.51], [-1.5, 1.59, 5.53], [-3.38, 4.87, 5.54], [-1.42, 5.99, 7.11], [4.25, 2.62, 7.11], [2.43, 6.03, 7.17], [0.41, 9.29, 7.08], [6.06, 6.02, 7.17], [-5.27, 5.84, 7.17], [0.45, 2.67, 7.12], [-3.35, 7.05, 8.64], [2.36, 3.75, 8.57], [0.5, 7.08, 8.65], [6.12, 3.79, 8.59], [4.21, 2.63, 11.48], [0.43, 0.45, 8.59], [-1.44, 3.79, 8.59], [0.46, 4.94, 10.24], [-1.43, 8.2, 10.27], [4.12, 5.09, 10.1], [2.52, 8.12, 10.17], [-1.46, 1.53, 10.14], [-3.59, 4.75, 10.21], [2.39, 1.53, 10.15], [-1.32, 5.98, 11.63], [3.8, 3.2, 13.97], [8.03, 2.81, 11.71], [6.22, 5.91, 11.74], [3.94, 6.58, 13.66], [0.46, 2.7, 11.56], [1.32, 4.03, 15.54], [-2.63, 7.31, 15.6], [6.01, 5.44, 15.62], [2.12, 8.6, 15.4], [-5.0, 6.14, 17.28], [-1.04, 3.19, 17.28], [-0.24, 8.16, 17.32], [3.6, 4.64, 17.48], [3.0, 2.01, 19.14], [-0.34, 5.68, 19.05], [7.88, 4.07, 19.17], [4.32, 7.18, 19.21], [1.12, 3.76, 20.87], [-2.46, 7.06, 20.88], [5.88, 5.43, 21.17], [2.31, 8.97, 20.85], [-0.9, 5.24, 13.86], [8.07, 4.03, 13.79], [-1.3, 3.04, 13.1], [-5.25, 6.12, 12.29]], "top_of_the_easiest_route_A": [[-1.74, 1.22, 26.25], [-3.65, 4.5, 26.31], [2.08, 1.29, 26.14], [0.28, 4.61, 26.12], [-1.82, 7.69, 25.91], [4.02, 4.52, 26.15], [2.06, 7.89, 26.2], [3.27, 1.29, 23.21], [-1.68, 4.64, 23.58], [7.64, 2.52, 23.68], [2.84, 5.8, 23.77], [3.87, 3.5, 24.17], [0.03, 6.48, 23.38], [-0.31, 2.35, 23.74], [-5.04, 5.41, 23.82], [0.15, 2.38, 25.32], [-0.93, 5.78, 24.53], [3.78, 1.88, 24.68], [2.15, 5.79, 25.29], [0.15, 8.96, 25.32], [5.96, 5.67, 25.54], [-5.51, 5.62, 25.4], [-1.65, 3.48, 26.82], [-3.66, 6.7, 26.82], [2.12, 3.44, 26.84], [0.16, 6.78, 26.8], [5.87, 3.31, 26.74], [3.95, 6.72, 26.77], [0.19, 0.18, 26.76], [-4.75, 6.44, 22.61], [-1.24, 3.28, 22.79], [-0.02, 7.9, 22.6], [3.39, 4.51, 22.95], [0.36, 0.48, 1.7], [-1.5, 3.77, 1.72], [-3.46, 7.09, 1.7], [2.28, 3.77, 1.72], [0.34, 7.08, 1.66], [6.07, 3.73, 1.65], [4.2, 7.04, 1.62], [-5.37, 5.95, 4.75], [0.36, 2.65, 4.76], [-1.57, 5.99, 4.74], [4.15, 2.66, 4.77], [2.26, 5.99, 4.68], [0.33, 9.26, 4.75], [6.06, 5.96, 4.74], [-3.41, 4.95, 7.8], [2.2, 1.53, 7.86], [0.32, 4.95, 7.66], [-1.57, 8.18, 7.86], [4.17, 4.82, 7.74], [2.16, 8.19, 7.78], [-1.6, 1.59, 7.79], [-1.44, 3.62, 10.71], [-3.36, 6.89, 10.92], [2.47, 3.64, 10.95], [0.41, 7.32, 10.88], [6.01, 3.78, 10.84], [4.29, 7.02, 11.43], [0.46, 0.37, 10.83], [4.65, 2.03, 14.78], [0.47, 5.08, 14.63], [-0.1, 0.12, 14.58], [5.38, 6.63, 14.76], [2.28, 3.07, 14.61], [-1.87, 6.18, 14.76], [6.9, 4.28, 14.9], [2.97, 7.57, 14.48], [-3.91, 6.6, 16.22], [0.3, 3.04, 16.34], [0.84, 8.08, 16.01], [4.96, 4.73, 16.53], [2.29, 4.84, 16.53], [-1.64, 7.8, 16.85], [-2.36, 3.04, 16.53], [-6.38, 5.82, 16.64], [2.45, 0.76, 18.37], [-0.83, 4.68, 17.97], [7.47, 3.03, 17.99], [3.69, 5.82, 18.53], [3.56, 3.19, 18.12], [0.34, 7.06, 18.37], [-1.0, 2.1, 18.52], [-4.48, 4.81, 18.12], [4.24, 1.62, 20.1], [0.89, 5.13, 19.97], [-0.42, 0.13, 20.03], [-4.09, 3.37, 20.3], [1.74, 2.64, 19.96], [-1.61, 6.18, 19.9], [6.63, 4.36, 20.14], [3.14, 7.95, 19.9], [-3.48, 6.1, 21.66], [-0.37, 3.48, 21.44], [1.29, 8.03, 21.68], [4.62, 4.76, 21.92], [2.13, 3.98, 22.11], [-1.43, 7.96, 21.79], [-2.6, 2.54, 22.34], [-6.12, 6.48, 21.75], [4.24, 4.75, 12.51], [4.17, 7.04, 8.84], [2.27, 1.59, 0.86], [0.4, 4.88, 0.85], [-1.57, 8.13, 0.72], [4.18, 4.82, 0.85], [2.26, 8.18, 0.9], [-1.54, 1.58, 0.93], [-3.39, 4.9, 0.96], [0.39, 2.66, 2.44], [-1.54, 5.99, 2.42], [4.17, 2.67, 2.44], [2.26, 5.99, 2.37], [0.36, 9.27, 2.41], [6.09, 5.95, 2.4], [-5.35, 5.96, 2.4], [-3.47, 7.08, 3.99], [2.26, 3.76, 4.01], [0.34, 7.08, 3.97], [6.05, 3.76, 3.97], [4.16, 7.06, 3.96], [0.34, 0.46, 4.01], [-1.54, 3.77, 4.02], [2.26, 1.54, 5.58], [0.37, 4.89, 5.45], [-1.58, 8.18, 5.56], [4.13, 4.87, 5.51], [2.24, 8.14, 5.52], [-1.57, 1.57, 5.52], [-3.47, 4.87, 5.52], [-1.56, 6.03, 7.07], [4.09, 2.67, 7.14], [2.32, 5.99, 7.15], [0.31, 9.26, 7.09], [5.96, 6.05, 7.16], [-5.39, 5.87, 7.16], [0.34, 2.68, 7.09], [-3.46, 7.08, 8.63], [1.15, 3.84, 9.3], [0.35, 7.03, 8.65], [6.01, 3.78, 8.59], [4.24, 2.47, 11.65], [0.31, 0.44, 8.58], [-1.54, 3.81, 8.5], [-1.53, 8.15, 10.24], [4.14, 5.0, 10.04], [2.5, 8.04, 10.13], [-1.52, 1.42, 10.12], [-3.48, 4.69, 10.16], [2.39, 1.47, 10.19], [-1.31, 5.85, 11.49], [3.78, 3.13, 13.95], [7.95, 2.83, 11.77], [6.25, 5.89, 11.71], [4.15, 6.72, 13.68], [0.47, 2.6, 11.49], [1.32, 4.01, 15.53], [-2.6, 7.31, 15.64], [6.1, 5.48, 15.67], [2.21, 8.68, 15.4], [-4.96, 6.14, 17.34], [-0.97, 3.2, 17.35], [-0.14, 8.16, 17.3], [3.62, 4.64, 17.44], [3.01, 2.06, 19.15], [-0.3, 5.75, 19.07], [7.91, 4.05, 19.18], [4.33, 7.14, 19.21], [1.11, 3.8, 20.88], [-2.48, 7.12, 20.88], [5.91, 5.39, 21.17], [2.33, 8.94, 20.86], [-0.96, 5.24, 13.81], [8.12, 4.07, 13.8], [-5.3, 5.95, 11.68], [-1.31, 3.04, 13.03], [1.93, 5.79, 11.96]]}, "notes_on_the_results": {"doubts": ["For Sb in place of Si, with one Si vacancy, at the interface: in this narrow cell it can travel through its periodic image, by a closed row of displaced atoms or by leaving a part of itself behind, which is no lone defect's route. Such forms, and the hops whose proposed paths do so, were set aside. ", "At the interface a lone Si vacancy's lowest form has antisites in r²SCAN. Those weren't sought systematically beside the guest, so the pair may be only metastable, and its values don't compare with that vacancy's."]}, "run_times": ["search for forms and paths on the learned potential PET-MAD, 3 runs (178 atoms): 89 to 10,734 s each on 16 vCPUs (AMD EPYC 9755, Intel Xeon).", "r²SCAN relaxations of forms, paths and saddles in the DFT code, 26 runs (178 atoms): 10 to 331 s each on one H100.", "force constants on the learned potential PET-MAD, from which DFT's optimiser starts, 15 runs (178 atoms): 61 to 693 s each on 8 vCPUs (AMD EPYC, AMD EPYC 9755, Intel Xeon).", "search for forms and paths on the learned potential PET-MAD, 27 runs (95 to 178 atoms): 4 to 5,532 s each on 8 vCPUs (AMD EPYC, AMD EPYC 9755, Intel Xeon).", "r²SCAN single point, with a search for lower electronic states, in the DFT code, 9 runs (178 atoms): 47 to 56 s each on one H100.", "PBEsol stresses of the perfect crystal, for its lattice, in the DFT code (3 atoms): 6 s on 16 vCPUs (AMD EPYC).", "PBEsol single point, with a search for lower electronic states, in the DFT code, 2 runs (178 atoms): 23 to 26 s each on one H100.", "RPBE stresses of the perfect crystal, for its lattice, in the DFT code (3 atoms): 6 s on 16 vCPUs (AMD EPYC).", "RPBE single point, with a search for lower electronic states, in the DFT code, 2 runs (178 atoms): 29 to 30 s each on one H100.", "r²SCAN single point, with a search for lower electronic states, in the DFT code (179 atoms): 611 s on 16 vCPUs (AMD EPYC).", "PBEsol single point, with a search for lower electronic states, in the DFT code (179 atoms): 1,448 s on 16 vCPUs (Intel Xeon).", "RPBE single point, with a search for lower electronic states, in the DFT code (179 atoms): 402 s on 16 vCPUs (Intel Xeon).", "r²SCAN relaxations of forms, paths and saddles in the DFT code, 4 runs (95 atoms): 202 to 434 s each on 8 vCPUs (AMD EPYC 9755).", "r²SCAN single point, with a search for lower electronic states, in the DFT code, 5 runs (95 to 96 atoms): 533 to 788 s each on 8 vCPUs (AMD EPYC, AMD EPYC 9755).", "PBEsol single point, with a search for lower electronic states, in the DFT code, 3 runs (95 to 96 atoms): 292 to 353 s each on 8 vCPUs (AMD EPYC, AMD EPYC 9755).", "RPBE single point, with a search for lower electronic states, in the DFT code, 3 runs (95 to 96 atoms): 381 to 414 s each on 8 vCPUs (AMD EPYC, AMD EPYC 9755)."]}